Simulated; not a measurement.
{"formula": "BiB3O6", "space_group": "P2_1/c", "property": "point defect", "of": {"defect": "F on O's site", "site": ["O", "4e", 0.2288, 0.5795, 0.9389]}, "method": {"name": "r²SCAN supercell at one k-point, searched from several starting structures in PBEsol, corrected for its size, and set against HSE06's band edges", "program": "VASP 6.6.1, with our DFT code for the band edges and the permittivity, and pydefect 0.10.1 for the correction"}, "notes": ["Only the nearest neighbours are listed, so longer bonds may be left out. In such a compound of Bi, HSE06's gap may be too wide as well as too narrow, and the levels' depths err with it. The edges' error also passes into the formation energies of charged states, and of those with a shallow or localised carrier.", "The remaining notes are on the crystal's structure and ground state.", "With spin–orbit coupling a gap in r²SCAN is usually too narrow, so it needn't be nearer the real one than the gap without."], "caution": "Some of these results are doubtful; see the notes after them.", "values": {"host_band_gap_eV": 4.93, "stable_charges": [1, 0, -1], "transition_levels": [{"charges": "+1/0", "above_valence_band_eV": 3.64, "below_conduction_band_eV": 1.29, "kind": "electron localised at the defect"}, {"charges": "0/-1", "above_valence_band_eV": null, "below_conduction_band_eV": null}], "formation_energy_with_fermi_level_at_valence_band_top_eV": {"+1": -2.28, "0": 1.36, "-1": 5.91}, "formation_energy_with_fermi_level_in_mid_gap_eV": 0.19, "growth_for_these_energies": {"favours_the_defect": "most", "chemical_potentials_from_elements_at_0_K_eV": {"F": -3.61, "O": -2.63}, "in_equilibrium_with": ["elemental Bi", "solid B₂O₃ from the Materials Project", "solid BiB₂O₄F from the Materials Project"]}, "unpaired_electrons": {"+1": 0, "0": 1, "-1": 0}, "capture_of_a_carrier": {"charge_before": 0, "captures": "hole", "zero_phonon_line_eV": 3.64, "relaxation_energy_eV": 1.19, "mean_phonon_energy_meV": 59, "huang_rhys_factor": 20.1, "classical_barrier_to_nonradiative_capture_eV": 1.27, "emission_peak_if_radiative_eV": 2.45, "emission_width_at_300_K_eV": 0.69}}, "structure": {"cell": {"a": 4.263, "b": 11.713, "c": 7.278, "beta": 91.02}, "sites": [["Bi", "4e", 0.1609, 0.1149, 0.3695], ["B", "4e", 0.2, 0.0926, 0.8687], ["B", "4e", 0.3105, 0.6253, 0.4348], ["B", "4e", 0.319, 0.6614, 0.7941], ["O", "4e", 0.1481, 0.6266, 0.6173], ["O", "4e", 0.1929, 0.5296, 0.3215], ["O", "4e", 0.2117, 0.7223, 0.3246], ["O", "4e", 0.2288, 0.5795, 0.9389], ["O", "4e", 0.3441, 0.1581, 0.7258], ["O", "4e", 0.3559, 0.1162, 0.0411]], "relaxed_in": "r²SCAN", "starting_structure": "a calculated one from the Materials Project"}, "ground_state": {"method": "r²SCAN", "program": "our DFT code", "energy_above_hull_meV_per_atom": 0, "magnetic_order": "none"}, "notes_on_the_results": {"notes": ["Charges from +1 to −1 were calculated, in a supercell of 120 atoms whose images lie 8.5 Å apart. There, at one mean-value k-point, away from Γ, VASP relaxed twelve defect structures with PBEsol, and then, with r²SCAN, the best at each charge that the defect held. A relaxation stops, often at its first step in the second functional, once it is predicted to gain under 4 meV more in the first or 8 meV in the second, and that gain is counted. One that runs out of steps may have up to 50 meV left. The size correction (after Kumagai and Oba) uses a static permittivity of 11 to 26 by axis. Of three sites it is on the one that is lowest at a charge of +1, by 0.46 and 1.03 eV in PBEsol. Its other charges were started only there, and on another site its levels may differ. Of the six sites that O has, only three were calculated.", "Aligned by the mean electrostatic potential, HSE06's valence-band top lies 0.72 eV below r²SCAN's, and its conduction-band bottom 0.23 eV above r²SCAN's, whose gap is 3.98 eV with the supercell's settings. These values leave out spin–orbit coupling, which narrows the ground state's gap by 0.54 eV. Unless it is said below, a deep level stays put while those edges move, so its depth changes by that edge's shift.", "At the level (+1/0) the electron is localised on a single Bi (one with 5 O neighbours). Its energy is taken from the orbital that it fills, in the distorted cell with that orbital empty, since r²SCAN would spread it out, and moves with the conduction-band bottom from r²SCAN to HSE06. The level (0/−1) isn't settled, since if the localised electron comes out too deep, it comes out too near the conduction band. The crossing (+1/−1) doesn't depend on that, and lies 4.10 eV above the valence-band top.", "At a charge of +1, it has 1 B at 1.56 Å, where O had 1 B at 1.48 Å and 1 Bi at 2.23 Å (of which 1 Bi is now 2.45 Å away). At a charge of −1, it has 1 B at 1.49 Å and 1 Bi at 2.37 Å, where O had 1 B at 1.48 Å and 1 Bi at 2.23 Å, and lies 0.9 Å off the site. At a charge of 0 the defect has the localised electron. 73% of its orbital is on one Bi. The Bi's 5 bonds to O, of 2.24 to 2.63 Å, change by between −0.03 and +0.37 Å. The Bi moves 0.30 Å relative to those neighbours. Farther out, one F at 2.72 Å moves most, by 0.38 Å.", "At a charge of 0 the defect can capture a hole from the valence-band top, which frees 3.64 eV. The atoms then move, by 5.0 amu^½ Å in mass-weighted distance, and give 1.19 eV to phonons, so the emission peaks at 2.45 eV. Of that relaxation, 0.34 eV is the correction for the cell's size, mostly for the ions' polarisation beyond it. The motion and its forces are only those within the cell. By the forces that set off that motion, the phonons' mean energy is 59 meV, and so the Huang–Rhys factor is 20. That makes the band 0.62 eV wide at half its height in the cold, and 0.69 eV at 300 K. The two states' parabolas cross 1.3 eV up, which is the classical barrier to capture without light. Any error in HSE06's gap passes into these energies. Stiff modes rule the phonons' mean energy, so the Huang–Rhys factor is a lower bound. The hole is taken from its band's edge, though by this method it first traps itself in this crystal, by 0.61 eV, which would lower the zero-phonon line by as much. In our tests in GaN, this method's emission peaks were 0.15 to 0.9 eV too low.", "At a charge of −1 the extra electrons spread widely from each of the search's usual starting structures that settled in PBEsol, whose conduction band lies too low. So three distorted starting structures were relaxed again at a k-point where that band lies 0.11 eV higher. The lowest structure that kept those electrons localised was relaxed in r²SCAN at the usual k-point, and kept them there too.", "By this method an electron also traps itself in the perfect crystal, by 0.72 eV, so no more than the rest of its depth binds it to the defect.", "These numbers aren't settled, and are only for information. Counted from the valence-band top, the runs put the level (0/−1) at 4.55 eV.", "F₂ and O₂ are taken as no richer than at 1000 K and 1 bar, and all else is at 0 K. With the Fermi level less than 2.28 eV above the valence-band top its energy is below zero, so it would form until it had pushed the Fermi level back.", "Another form of this crystal is 4 meV per atom lower, so this one may be unstable to a distortion that this supercell can't hold.", "The remaining notes are on the crystal's structure and ground state.", "Without spin–orbit coupling, a wide gap in r²SCAN of an oxide of Bi is typically within about 10% of the measured edge of absorption."], "on_the_method": {"known_error": "Twenty donors' levels were 0.15 eV from measured ones on average, but the seven deeper than 0.1 eV were 0.4 off and the worst 1.4; formation energies were 0.5 eV off for Schottky and Frenkel pairs, nearly all in halides, and a like calculation of neutral oxygen vacancies was 0.8 eV off."}}, "run_times": {"this_property": ["Our DFT code, r²SCAN single point (40 atoms, 24 k-points): 19 s on 4 vCPUs (AMD EPYC).", "Our DFT code, HSE06 single point with band energies (40 atoms, 20 k-points, bands at 4 k-points): 2.9 min on 16 vCPUs (AMD EPYC).", "Our DFT code, r²SCAN single point with band energies (40 atoms, 56 k-points, bands at 4 k-points): 15 s on 16 vCPUs (AMD EPYC).", "Our DFT code, r²SCAN DFPT Γ-point phonons, permittivity and Born charges with their ground state (40 atoms, 24 k-points, further k-points of its own for the field's response): 87 s on 16 vCPUs (AMD EPYC).", "pydefect, finite-size charge corrections, 20 runs: 2 to 9 s each on 4 vCPUs, summing to 73 s.", "Its runs, timed or not, include those on the perfect crystal, and any on an element, but not those behind its hull of competing phases."]}}